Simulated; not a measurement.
{"formula": "NaYP2O7", "space_group": "P2_1", "property": "band gap under pressure", "method": {"name": "r²SCAN, from cells of slightly less and more volume with the shape and atoms relaxed, at 0 K", "program": "dft", "known_error": "In our tests of r²SCAN on nine mostly stiff crystals without moments, the gap's dE/d ln V was on average 1.0 eV from the measured one and its dE/dP 7 meV per GPa, though a soft crystal's error per GPa can be many times that."}, "notes": ["The remaining notes are on the crystal's structure and ground state.", "The gap in r²SCAN is typically 20 to 30% too narrow, by our tests."], "caution": "Some of these results are doubtful; see the notes after them.", "values": {"gap_slope_with_pressure_meV_per_GPa": null, "gap_slope_with_log_volume_eV": null, "least_direct_gap_slope_with_log_volume_eV": null, "hydrostatic_bulk_modulus_GPa": 30.6}, "structure": {"cell": {"a": 7.081, "b": 5.326, "c": 8.679, "beta": 110.75}, "sites": [["Na", "2a", 0.1647, 0, 0.0526], ["Y", "2a", 0.2069, 0.5043, 0.7518], ["P", "2a", 0.1262, 0.5266, 0.3141], ["P", "2a", 0.4498, 0.478, 0.1887], ["O", "2a", 0.0233, 0.7451, 0.2018], ["O", "2a", 0.035, 0.2798, 0.2326], ["O", "2a", 0.1264, 0.5599, 0.4865], ["O", "2a", 0.2872, 0.5614, 0.0288], ["O", "2a", 0.3581, 0.1304, 0.7675], ["O", "2a", 0.3599, 0.5322, 0.3321], ["O", "2a", 0.4888, 0.1965, 0.1903]], "relaxed_in": "r²SCAN", "starting_structure": "a measured one from the Crystallography Open Database"}, "ground_state": {"method": "r²SCAN", "program": "dft", "energy_above_hull_meV_per_atom": 21, "band_gap_eV": 6.15, "magnetic_order": "none"}, "notes_on_the_results": {"notes": ["With 2% less and more volume (steps of 0.02 in ln V), and the shape and atoms relaxed, the pressure changes by +0.59 and −0.63 GPa, which is a bulk modulus of 30.6 GPa. Each 1% of volume changes a by 0.05%, b by 0.52% and c by 0.25%, and the angles too.", "The r²SCAN gap changes by +101 meV when squeezed and by −92 meV when stretched. Those make no single slope. The squeezed side alone gives a dE/d ln V of −5.07 eV and the stretched side −4.59, and neither counts as a result.", "The least direct gap changes by +83 meV when squeezed and by −99 meV when stretched. Those make no single slope. The squeezed side alone gives a dE/d ln V of −4.13 eV and the stretched side −4.97, and neither counts as a result."]}, "run_times": {"this_property": ["r²SCAN relaxation in a fixed cell, 7 runs (22 atoms, 120 k-points): from 35 s (5 steps) to 56 s (6 steps) on 16 vCPUs (AMD EPYC), summing to 5.1 min.", "r²SCAN single point with band energies, 3 runs (22 atoms, 36 k-points): from 11 s (bands at 27 k-points) to 17 s (bands at 59 k-points) on 16 vCPUs (AMD EPYC), summing to 42 s.", "Together these used 93 vCPU-minutes."]}}